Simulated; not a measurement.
{"formula": "Zr6Ru5Cu", "space_group": "Immm", "property": "Mössbauer parameters", "of": {"nucleus": "99Ru"}, "method": {"name": "r²SCAN", "program": "dft", "known_error": "In our tests its isomer shifts missed 11 measured ones by 0.06 mm/s on average, of a range of 1.9."}, "notes": ["The parameters are for atoms at rest. Velocities are for the γ ray of 89.4 keV. The coupling is eQVzz, for the excited level's tabulated quadrupole moment Q of +231 mb (Stone, IAEA, INDC(NDS)-0833, 2021). A site's number counts its element's sites in the structure's order.", "The isomer shift is against Ru metal, from the density at the nucleus by a straight line that is fitted to the measured shifts of 11 sites. Four of those are complex ions, which we calculated in salts of our own choice. We haven't compared this nucleus's calculated couplings with measured ones.", "Where the asymmetry is near 1, the signs and Vzz's axis say little."], "values": {"sites": {"Ru1": {"isomer_shift_mm_per_s": 0.05, "quadrupole_coupling_mm_per_s": 0.08, "Vzz_1e21_V_per_m2": 1.06, "asymmetry": 0.23, "Vzz_axis": "along b"}, "Ru2": {"isomer_shift_mm_per_s": -0.06, "quadrupole_coupling_mm_per_s": -0.01, "Vzz_1e21_V_per_m2": -0.188, "asymmetry": 0.49, "Vzz_axis": "along c"}, "Ru3": {"isomer_shift_mm_per_s": 0.08, "quadrupole_coupling_mm_per_s": 0.06, "Vzz_1e21_V_per_m2": 0.82, "asymmetry": 0.9, "Vzz_axis": "along a"}}, "mean_isomer_shift_mm_per_s": 0.02}, "structure": {"cell": {"a": 4.616, "b": 6.497, "c": 13.871}, "sites": [["Zr", "4g", 0, 0.2495, 0], ["Zr", "8l", 0, 0.2496, 0.333], ["Ru", "2b", 0, 0.5, 0.5], ["Ru", "4i", 0, 0, 0.1666], ["Ru", "4j", 0.5, 0, 0.3332], ["Cu", "2c", 0.5, 0.5, 0]], "relaxed_in": "r²SCAN", "starting_structure": "a calculated one from the Alexandria database"}, "ground_state": {"method": "r²SCAN", "program": "dft", "energy_above_hull_meV_per_atom": 22, "magnetic_order": "none"}, "notes_on_the_results": {"notes": ["By Löwdin's projections, Ru1's d orbitals hold 7.44 electrons, and dxy + dx²−y² − (dxz + dyz)/2 − dz² is 0.00, with z along the axis of Vzz; Ru2's d orbitals hold 7.44 electrons, and dxy + dx²−y² − (dxz + dyz)/2 − dz² is −0.01, with z along the axis of Vzz; Ru3's d orbitals hold 7.43 electrons, and dxy + dx²−y² − (dxz + dyz)/2 − dz² is 0.00, with z along the axis of Vzz. These counts move charge from anions to cations, so they compare only between sites with like neighbours, and to about 0.03 electron. A positive imbalance makes Vzz more positive, but uneven p orbitals, which aren't counted, often outweigh it."]}, "run_times": {"this_property": ["r²SCAN single point with electric field gradients, 2 runs (12 atoms): 11 s (480 k-points) and 22 s (960 k-points) on 16 vCPUs (AMD EPYC).", "r²SCAN single point (12 atoms, 480 k-points): 13 s on 16 vCPUs (AMD EPYC).", "Together these used 12 vCPU-minutes."]}}